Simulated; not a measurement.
{"formula": "ScRuPdAl", "space_group": "Pmmm", "property": "relaxed structure and formation energy", "method": {"name": "r²SCAN", "program": "dft", "known_error": "On alloys and other crystals with few anions or none in our tests, it missed measured formation enthalpies by 0.05 eV per atom and volumes by 1.5% on average. Its competing phases and elements may have used any of our builds. Put on one zero, their energies agreed within 0.13 meV per atom in nine of ten, but about one magnetic run in fifty ended in another state."}, "notes": ["A learned potential took the relaxation's first steps, and DFT finished it. No distortion of lower symmetry was looked for, except any that an order of spins or orbitals brings, so the crystal may be unstable against one.", "The hull is built from a list of measured and predicted phases of these elements, in the same method. Most of those were relaxed by a learned potential and then loosely by DFT, which in a few left the potential's cell as it was.", "In our tests the cohesive energies of 22 transition metals missed by 0.4 eV per atom on average, and a compound carries its elements' errors in proportion.", "The states at the Fermi level are averaged over about 0.1 eV.", "The formation energy is relative to hcp Sc (ferromagnetic in r²SCAN, unlike the real metal; the moments lower that metal by about 40 meV per Sc atom), hcp Ru, fcc Pd (ferromagnetic in r²SCAN, unlike the real metal; the moments lower that metal by about 10 meV per Pd atom) and fcc Al."], "values": {"formation_energy_eV_per_atom": -0.868, "energy_above_hull_meV_per_atom": 35, "cohesive_energy_eV_per_atom": 5.37, "band_gap_eV": 0.0, "states_at_fermi_level_per_eV_per_atom": 0.18, "unenhanced_sommerfeld_coefficient_mJ_per_K2_per_mol_of_atoms": 0.43, "density_g_per_cm3": 7.67, "volume_Å3_per_atom": 15.13, "magnetic_order": "none", "dimensions_of_bonding": 3, "is_polar": false, "nearest_neighbours_Å": {"Pd–Al": 2.69, "Sc–Ru": 2.69}, "neighbours": {"Sc": "4 Ru at 2.69 Å, 4 Pd at 2.71 Å, 4 Al at 3.06 Å and 2 Sc at 3.23 Å", "Ru": "4 Sc at 2.69 Å, 4 Al at 2.71 Å and 4 Pd at 3.06 Å", "Pd": "4 Al at 2.69 Å, 4 Sc at 2.71 Å and 4 Ru at 3.06 Å", "Al": "4 Pd at 2.69 Å, 4 Ru at 2.71 Å and 4 Sc at 3.06 Å"}, "shortest_distances_of_other_pairs_Å": {"Ru–Ru": 3.23, "Pd–Pd": 3.23, "Al–Al": 3.23}, "lowest_mixture_of_other_formulas": [{"formula": "Ru2PdAl3", "space_group": "Cmmm", "share_of_atoms": 0.429, "formation_energy_eV_per_atom": -0.881, "structure_is_by_analogy": true}, {"formula": "Sc2RuPd", "space_group": "P4/mmm", "share_of_atoms": 0.429, "formation_energy_eV_per_atom": -0.845, "structure_is_from": "OQMD"}, {"formula": "ScPd2Al", "space_group": "Fm-3m", "share_of_atoms": 0.143, "formation_energy_eV_per_atom": -0.965, "structure_is_from": "the Materials Project"}], "energy_above_that_mixture_meV_per_atom": 9}, "structure": {"cell": {"a": 3.227, "b": 4.298, "c": 4.364}, "sites": [["Sc", "1a", 0, 0, 0], ["Ru", "1f", 0.5, 0.5, 0], ["Pd", "1d", 0.5, 0, 0.5], ["Al", "1g", 0, 0.5, 0.5]], "relaxed_in": "r²SCAN", "before_relaxation": {"source": "a calculated one from the Alexandria database", "space_group": "Pmmm", "cell": {"a": 3.251, "b": 4.326, "c": 4.391}, "sites": [["Sc", "1a", 0, 0, 0], ["Ru", "1f", 0.5, 0.5, 0], ["Pd", "1d", 0.5, 0, 0.5], ["Al", "1g", 0, 0.5, 0.5]]}}, "notes_on_the_results": {"notes": ["The crystal lies 35 meV per atom above another structure of this formula, one from our own calculations in space group P4/nmm. That structure has a formation energy of −0.903 eV per atom and 15.3 Å³ per atom, and is listed with 8 atoms in its primitive cell. On its own mesh of k-points, that structure's gap is zero in r²SCAN.", "No lower state came from starting with parallel spins.", "Its electrons could fill whole bands, but these overlap the next by at least 0.73 eV."]}, "run_times": {"relaxation_and_ground_state": ["The learned potential PET-MAD, first guess at the structure, which DFT may not use (4 atoms): 12 s on 4 vCPUs (AMD EPYC).", "r²SCAN single point, 4 runs (4 atoms): from 7 s (504 k-points, light settings) to 11 s (504 k-points, spin-polarised, light settings) on 4 vCPUs (AMD EPYC), summing to 35 s.", "r²SCAN relaxation (4 atoms, 576 k-points, 4 steps): 14 s on 4 vCPUs (AMD EPYC).", "r²SCAN relaxation (4 atoms, 3,388 k-points, 5 steps): 17 s on 16 vCPUs (AMD EPYC).", "r²SCAN single point with band energies (4 atoms, 756 k-points, bands at 558 k-points): 12 s on 4 vCPUs (AMD EPYC).", "Together these used 9.4 vCPU-minutes."]}}